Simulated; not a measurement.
{"step": "Mo(CH2CHCH2)Cp(CO)2* → Mo(cyclo[CCHCHCHCH])(CH2CHCH2)(CO)2* + H*", "covered_by": "O*, 8 in the cell, or 4.6 a nm²", "abbreviations": {"Cp": "cyclopentadienyl, C5H5"}, "face": "Mo(110)", "about": "Part of a network of reactions for the thermal atomic layer deposition of Mo on itself. The slab was cut from the crystal at rev-vdW-DF2's lattice (a = 3.149 Å), and is 6.7 Å thick, with its lowest 50% of atoms held. In rev-vdW-DF2's tests of this slab with Cl, CO and an adatom, a finer k-mesh than the energies' moved an energy of adsorption by up to 0.03 eV (1.5%), a wider cell (where the site was the same) by 0.02 eV (0.8%), and more held layers by 0.02 eV (0.9%), where the percentages are of those energies' mean size. ", "method": "Plane-wave PAW DFT in our DFT code. rev-vdW-DF2 made the structures and vibrations, from starts that learned potentials proposed, and r²SCAN+rVV10, optB88-vdW and RPBE are single points on those structures. optB88-vdW is close kin to rev-vdW-DF2, so their agreement shows little. RPBE has no dispersion, so it binds large fragments too weakly, to the slab and to each other. A star marks what is adsorbed. Energies are electronic, with no zero-point energy unless they say so. PET-MAD ran with D3 dispersion. The slab is Mo100, with its lowest 50 atoms held, in a cell of 1.75 nm² by 25 Å, with a dipole correction. Its k-mesh is 2×2 shifted for structures and 3×3 for energies, which are extrapolated from a Gaussian smearing of 0.2 eV. Each energy had a search for lower electronic states. rev-vdW-DF2's also tested for a magnet, and the other methods have spin only where it found one. In a bond or a structure the slab's atoms are marked (s) and the layer's (l), and z is from the slab's highest atom under the layer alone. Atoms count as bonded within 1.22 times the sum of their covalent radii plus 0.1 Å, and hollows of different stacking aren't told apart. Wavenumbers are with the slab held still, so by the reduced mass the stretch of a bond to one of its atoms is too low, by up to about half where that atom is much the lighter. The layer is held still too, so the stretch of a heavy atom's bond to one of its light atoms can be several times too low. The layer's copies are spectators, and whatever the equation names is added to them. Every structure has that same count, which stay whole on the slab but are arranged anew, and its energy is taken against the layer alone, as its own search arranged it, which needn't be the lowest way. What is added can squeeze the spectators into the rest of a small cell, which can cost more than on a wide face at this coverage. Only a metal atom that is added, bare or in a complex, may bond to spectators, and not if one of its ligands is their like. Any other bond to one counts as another species, and so as another step. Whether such a layer would form, or last at a process's temperature, isn't tested here. Each reactant and product is at its lowest found, in a cell of its own with the whole layer. But Mo(CH2CHCH2)Cp(CO)2* was sought by landing the free molecule, so a lower form may lie behind a barrier. A path may pass through such a form, and the values still count from the given one.", "the_layer_alone_in_rev-vdW-DF2": {"copies_by_their_bonds": {"O to 3 Mo": 8}}, "search": "The learned potential PET-MAD began 18 scans and 40 guesses with the bonds half made, tried tops in 64 further arrangements of the spectators, and refined the lowest. DFT tried 2 of its lowest paths, and a lower one may exist. Moves between sites, of the spectators too, are taken to be faster than the step.", "known_errors": ["Against 15 barriers of small molecules on Ru, Rh, Ir and NiAl, derived from measurements (three are those of functionals that match molecular beams, one of them RPBE), the mean absolute error was 0.41 eV (46% of the mean size) in rev-vdW-DF2, 0.50 (55%) in r²SCAN+rVV10, 0.35 (39%) in optB88-vdW and 0.16 (18%) in RPBE. On average rev-vdW-DF2 put the 7 from the gas 0.56 eV (77%) too low, the 5 splittings on the surface 0.29 eV (31%) too low and the 3 recombinations 0.28 eV (22%) too high. In rev-vdW-DF2, 29 differences between them of over 0.2 eV (0.87 on average) were 58% off, and 86% had the right sign. So rev-vdW-DF2 missed our pass mark (0.2 eV and 25%, with differences under 50% off and 85% right in sign). RPBE met it. Trends between faces are barely tested. No measured case had a halogen, a precursor or a large ligand, or was on Mo or a silicide.", "In all 26 whole reactions that were checked against tabulated enthalpies (of metal halides, carbonyls and RuO₄), all four methods put the way from the gaseous precursor to the film too far uphill, by a mean 1.6 to 1.9 eV a molecule (47% to 57% of the mean size). Their spread doesn't show this error, and how it's shared among the steps is unknown.", "That check is of clean faces. Among spectators only two values were checked, water's binding among O on Ru and CO's barrier to burning among O on Rh (with 0.44 of a layer, against the measured 0.5), and the mean absolute error was 0.18 eV (20% of the mean size) in rev-vdW-DF2, 0.33 (37%) in r²SCAN+rVV10, 0.18 (21%) in optB88-vdW and 0.27 (30%) in RPBE. These are too few for a pass.", "A lower arrangement may exist. A fragment that is no step's reactant has seldom had such a start.", "Of 161 random states and tops on covered faces, a search twice as long from another seed found one lower by over 0.1 eV for 29 (18%), by 1.12 eV at most, and only a higher one for 25. It found one for 1 of the 2 that had none.", "In 14 random cases with no spin in the narrower cells, VASP's r²SCAN+rVV10 gave the saddles' heights over their two ends within 0.008 eV of this program's on average (1.0% of their mean size), and 0.04 eV at worst."], "outcome": "The top is a saddle that was converged on DFT's forces, with a negative curvature along its mode. DFT relaxations from its two sides gave the structures before and after it. Those could stop at 0.05 eV/Å, so either may be a shelf and no true minimum.", "top_above_the_reactants_eV": {"covered": {"rev-vdW-DF2": 1.46, "r²SCAN+rVV10": 1.55, "optB88-vdW": 1.64, "RPBE": 1.97, "range": "0.51 eV, 31% of their mean size (0.18 eV without RPBE)"}, "clean": {"rev-vdW-DF2": 0.95, "r²SCAN+rVV10": 1.1, "optB88-vdW": 1.05, "RPBE": 1.28}}, "top_above_the_free_molecule_eV": {"covered": {"rev-vdW-DF2": -3.31, "r²SCAN+rVV10": -3.86, "optB88-vdW": -2.81, "RPBE": 0.22, "range": "4.08 eV, 160% of their mean size (1.05 eV without RPBE)", "signs": "differ, but only by RPBE's"}, "clean": {"rev-vdW-DF2": -4.22, "r²SCAN+rVV10": -4.65, "optB88-vdW": -3.81, "RPBE": -1.05}}, "rise_of_the_top_from_the_clean_face_eV": {"rev-vdW-DF2": 0.91, "r²SCAN+rVV10": 0.79, "optB88-vdW": 0.99, "RPBE": 1.27, "range": "0.48 eV, 48% of their mean size (0.20 eV without RPBE)", "signs": "agree"}, "rates": {"about": "By transition-state theory, at kT/h over the highest in free energy of the top and the two sides, with no tunnelling, diffusion or count of equivalent paths. Where two fragments meet, a constant is per site, and is to be multiplied by both coverages. The adsorbate's atoms vibrate harmonically on a rigid slab, with imaginary modes and those under 50 cm⁻¹ raised to that, which understates the entropy of what is loosely bound. They leave out the layer's own vibrations and the entropy of its arrangements. The products apart have no energy here, so no rise to them is counted.", "°C": [200, 300, 400], "forward": {"rev-vdW-DF2_zero_point_change_to_the_top_eV": -0.19, "rev-vdW-DF2_prefactor_over_the_top_at_300_°C_per_s": "1.4e+12", "log10_rate_constant_per_s": {"rev-vdW-DF2": [-1.4, 1.0, 2.7], "r²SCAN+rVV10": [-2.3, 0.3, 2.1], "optB88-vdW": [-3.3, -0.6, 1.3], "RPBE": [-6.8, -3.4, -1.1], "range": [5.4, 4.4, 3.8], "range_without_RPBE": [1.9, 1.6, 1.4]}}, "from_the_gas": {"about": "Of an ideal gas that is trapped at every collision, and then either leaves or takes this step, on 15 sites a nm². It assumes a free way to where the path begins, which may be a ready hole in the layer, so the real chance may be orders of magnitude lower.", "collisions_per_site_and_s_at_10_Pa": [5000.0, 4600.0, 4200.0], "log10_chance_per_collision_if_the_way_in_is_free": {"rev-vdW-DF2": [0.0, 0.0, 0.0], "r²SCAN+rVV10": [0.0, 0.0, 0.0], "optB88-vdW": [0.0, 0.0, 0.0], "RPBE": [-7.7, -7.7, -7.7], "range": [7.7, 7.7, 7.7], "range_without_RPBE": [0.0, 0.0, 0.0]}}}, "in_rev-vdW-DF2": {"apart": {"Mo(CH2CHCH2)Cp(CO)2*": "Mo to 4 Mo; C to 2 Mo; C to 1 Mo; C to 3 Mo (×3); O to 2 Mo (×2)"}, "along_the_path": {"before": {"eV_against_the_top_on_the_structures_mesh": -0.59, "parting_C14–H15_Å": 1.09, "bonded": "Mo to 4 Mo; C to 2 Mo (×3); H to 1 Mo; C to 3 Mo (×2); O to 3 Mo; O to 2 Mo"}, "top": {"eV_against_the_top_on_the_structures_mesh": 0.0, "parting_C14–H15_Å": 1.49, "bonded": "Mo to 4 Mo; C to 2 Mo (×4); H to 1 Mo (×2); C to 3 Mo (×2); O to 3 Mo; O to 2 Mo"}, "after": {"eV_against_the_top_on_the_structures_mesh": -0.95, "parting_C14–H15_Å": 2.91, "bonded": "Mo to 4 Mo; C to 2 Mo (×4); H to 1 Mo; H to 3 Mo; C to 3 Mo (×2); O to 3 Mo; O to 2 Mo"}}, "at_the_top": {"bonds_to_the_slab_Å": {"Mo1–Mo(s)": [2.56, 2.94, 2.98, 3.13], "C2–Mo(s)": [2.26, 2.47], "C5–Mo(s)": [2.45, 2.51], "C7–Mo(s)": [2.29, 2.38], "H8–Mo(s)": [2.12], "C14–Mo(s)": [2.29, 2.68], "H15–Mo(s)": [1.81], "C20–Mo(s)": [2.08, 2.2, 2.51], "O21–Mo(s)": [2.33, 2.35, 2.45], "C22–Mo(s)": [2.05, 2.27, 2.27], "O23–Mo(s)": [2.14, 2.33]}, "own_bonds_Å": {"Mo1–C5": 2.48, "C2–C5": 1.49, "Mo1–H6": 1.99, "C5–H6": 1.16, "C5–C7": 1.47, "Mo1–C10": 2.31, "Mo1–C12": 2.35, "C10–C12": 1.42, "Mo1–C14": 2.37, "C12–C14": 1.46, "Mo1–C16": 2.28, "C14–C16": 1.47, "Mo1–C18": 2.29, "C10–C18": 1.43, "C16–C18": 1.43, "Mo1–C20": 2.18, "C20–O21": 1.35, "Mo1–C22": 2.32, "C22–O23": 1.36}, "bader_charge_e": -3.14, "bader_charges_e": {"Mo1": 1.0, "C2": -0.33, "C5": -0.27, "C7": -0.36, "C10": -0.14, "C12": -0.1, "C14": -0.34, "C16": -0.15, "C18": -0.13, "C20": -0.21, "O21": -1.09, "C22": -0.25, "O23": -1.05}, "work_function_eV": {"the_layer_alone": 5.01, "with_it": 4.37}, "wavenumbers_cm-1": "875i 82 114 140 157 177 181 185 212 240 256 271 293 299 312 327 341 354 364 377 401 461 475 483 493 501 528 537 570 594 644 675 780 797 799 819 861 862 897 926 971 981 1015 1017 1032 1034 1039 1044 1076 1106 1144 1207 1251 1264 1324 1357 1368 1377 1382 1607 2365 2583 2779 3021 3042 3064 3104 3137 3150", "to_the_nearest_spectators_Å": ["H3–O(l) 2.55", "O23–O(l) 2.65", "H15–O(l) 2.92"], "structure_Å": "Mo1 0.00 0.00 2.03; C2 -1.80 2.95 1.94; H3 -1.84 4.06 2.10; H4 -2.52 2.46 2.59; C5 -0.40 2.45 2.06; H6 -0.28 1.74 2.96; C7 0.72 3.38 1.87; H8 0.39 4.46 1.93; H9 1.60 3.27 2.51; C10 -0.63 -1.14 3.94; H11 -1.23 -0.69 4.72; C12 -1.14 -1.89 2.84; H13 -2.20 -2.06 2.65; C14 -0.06 -2.37 1.98; H15 -0.09 -3.83 1.70; C16 1.14 -1.87 2.66; H17 2.17 -2.08 2.37; C18 0.80 -1.15 3.85; H19 1.50 -0.71 4.55; C20 1.98 0.70 1.44; O21 3.21 0.17 1.62; C22 -2.17 0.27 1.23; O23 -3.45 0.20 1.69; Mo(s) 1.82 -0.85 -0.11; Mo(s) 1.07 1.98 0.08; Mo(s) -0.89 -0.99 -0.15; Mo(s) -1.57 1.80 0.00; Mo(s) -2.60 4.21 -0.03; Mo(s) 0.11 4.44 -0.17; Mo(s) 0.00 -3.41 -0.05; Mo(s) 3.75 1.78 0.01; Mo(s) 4.52 -0.79 -0.09; Mo(s) -3.51 -1.01 -0.07; Mo(s) -4.47 1.55 0.10; O(l) -3.93 5.20 1.18; O(l) -5.98 0.75 1.18; O(l) 2.49 -5.09 1.15"}}, "doubts": ["The barrier to getting through the layer from the gas has no estimate here, and may be what limits this step.", "Some of these results are doubtful; see the notes after them."], "notes_on_the_results": {"doubts": ["On PET-MAD 19 of 112 starts of Mo(CH2CHCH2)Cp(CO)2* on the clean face broke up, so it may split as it lands. Its state is only the lowest that stayed whole."]}, "run_times": ["a search for a fragment's layers with the learned potential PET-MAD (137 atoms): 3,365 s on 16 vCPUs (AMD EPYC).", "anneals by molecular dynamics, and relaxations with a learned potential, and not DFT (108 atoms): 168 s on one shared H100.", "relaxations with a learned potential, and not DFT (108 atoms): 2 s on one shared H100.", "rev-vdW-DF2 relaxation of a slab in our DFT code, 4 runs (108 atoms): 84 to 111 s each on 16 vCPUs (AMD EPYC).", "rev-vdW-DF2 single point on a slab in our DFT code, with a search for lower electronic states, 4 runs (108 to 131 atoms): 52 to 886 s each on 16 vCPUs (AMD EPYC, Intel Xeon).", "a search for a fragment's poses with the learned potential PET-MAD (123 atoms): 1,533 s on 16 vCPUs (AMD EPYC).", "a search for a step's saddles with the learned potential PET-MAD, 2 runs (123 to 131 atoms): 1,936 to 1,959 s each on 16 vCPUs (AMD EPYC, Intel Xeon).", "a search for a fragment's poses among spectators with the learned potential PET-MAD (131 atoms): 1,459 s on 16 vCPUs (AMD EPYC).", "rev-vdW-DF2 search for a saddle and its ends in our DFT code, with the learned potential PET-MAD choosing the steps (131 atoms): 2,346 s on 16 vCPUs (AMD EPYC).", "r²SCAN+rVV10 single point on a slab in our DFT code, with a search for lower electronic states, 2 runs (108 to 131 atoms): 346 to 395 s each on 16 vCPUs (AMD EPYC).", "optB88-vdW single point on a slab in our DFT code, with a search for lower electronic states, 2 runs (108 to 131 atoms): 77 to 311 s each on 16 vCPUs (AMD EPYC, Intel Xeon).", "RPBE single point on a slab in our DFT code, with a search for lower electronic states, 2 runs (108 to 131 atoms): 120 to 122 s each on 16 vCPUs (AMD EPYC, Intel Xeon).", "rev-vdW-DF2 force constants of an adsorbate by finite differences in our DFT code, 4 runs (131 atoms): 1,295 to 5,741 s each on 16 vCPUs (AMD EPYC, Intel Xeon)."]}